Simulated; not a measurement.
{"property": "hyperfine couplings of a paramagnetic defect, as ESR and ENDOR would see them", "host": "monoclinic ZrO₂", "formula": "ZrO2", "defect": "Bi on a site of Zr", "symbol": "Bi_Zr", "charge": 0, "spin_S": "1/2", "method": "Every coupling is calculated by DFT, and not measured, in the plane-wave PAW program VASP 6.6.1 (a patched build), with the tensors as in Szász, Hornos, Marsman and Gali (Phys. Rev. B 88, 075202). Each is under its method's name: the screened hybrid HSE06; DD-PBE0, an unscreened hybrid with a share of 1/ε∞ = 0.206 of exact exchange (with ε∞ from r²SCAN in our DFT code); the meta-GGA r²SCAN; or the GGA PBEsol. With less exact exchange a trapped carrier tends to spread further. The cell has 144 sites, on r²SCAN's lattice from our DFT code, with the Γ point alone, a cutoff of 400 eV and the PAW files Bi_d, O and Zr_sv_GW. The starting structure and the spin came from an earlier search over sites, shapes and spins, in r²SCAN and HSE06 in our DFT code. HSE06 relaxed it at that spin, aiming at forces under 0.05 eV/Å. Each method was then made self-consistent at that one structure and spin, from HSE06's orbitals. The contact term includes VASP's perturbative term for the core's polarisation at O, which VASP finds with a GGA's potential in every method. It leaves out the frozen core's polarisation at Bi and Zr. No quadrupole coupling is given for Bi, as the field gradient there depends too much on the PAW file or on spin–orbit coupling. The calculation is scalar-relativistic, with no spin–orbit coupling, and so has no g shift and no orbital term. It has no vibrations either. Nuclear spins, moments and abundances are from EasySpin's table, after Stone (IAEA INDC(NDS)-0658 and 0650).", "lab_check": "For nuclei other than transition-metal guests' own, the method passed its check against 73 measured couplings of 45 centres: HSE06's median error in a coupling's size was 7%, with 65 within 30%. DD-PBE0's was 7%, r²SCAN's 10% and PBEsol's 19%. HSE06's median error in 16 measured quadrupole couplings' sizes was 8%, and 58 of 71 centres had the point group of their source's model. Signs weren't checked, and many of the measured values were read from abstracts or from others' tables. Another 8 measured centres have no finished calculation.", "known_error": "In tests in HSE06 on a few centres, the largest coupling of the atom with the most spin changed by up to 7% in a cell twice as large (5 centres, in SiC, AlN, Si₃N₄ and HfO₂), by up to 3% with a higher cutoff and finer grids (9 centres), and by under 1% when relaxed further (10). In the first two of those tests, weaker couplings changed by up to 11% and 6%. All of those were at the Γ point. For five more centres in smaller cells of InGaZnO₄, In₂O₃ and ZnO, three of them at a mean-value point, the higher cutoff and finer grids changed none by over 4%. In narrower gaps the spin reaches further, and the errors are larger: for Se⁺ in Si, in PBEsol, 512 sites on a mesh changed the nearest Si's coupling by about 20%, and a weaker one by over a factor of two. Each PAW file was tested on a few small radicals or free ions, against all-electron X2C in PySCF in the same functional, with the coupling's operator by our own code. Each isotope below has VASP's error in a for the worst test with s-like spin, and for the worst with pure p or d spin, whose a comes from polarisation alone, where there was such a test. Those errors are percentages of the all-electron HSE06 value, and a positive one lies on the side away from zero. With p or d spin, much of r²SCAN's and PBEsol's difference from HSE06 in a is this error in the core's treatment, so b and the atoms' spins compare the functionals more fairly. The field gradients weren't tested in that way. Quadrupole couplings of B, Zn, Ga, Ge and In may be somewhat off. Searching 47 defects again, with three times the random moves, found a state that was over 0.1 eV lower at 5 of their 154 stable charges (3%), all in oxides.", "definitions": "Couplings are for H = S·A·I, with the state's whole spin S, and include the sign of the isotope's magnetic moment. The isotropic part a is the contact term. The axial part b is half of the dipolar principal value of largest size, so an axial tensor has a + 2b along its axis and a − b across it. At g = 2, 28.0 MHz splits a line by 1 mT. Vzz is the electric field gradient's principal value of largest size, and η is |Vxx − Vyy|/|Vzz|. In the methods other than HSE06, b and Vzz are from the principal values whose axes lie nearest to HSE06's. An atom's spin is the net spin, in electrons, of all the space that is nearer to it than to any other atom, so a vacancy's is shared among its neighbours. The parts by angular momentum are those within its PAW sphere, which misses much of a diffuse orbital and can take in some of a neighbour's. Places are in Å from the defect's middle. They and the axes are in the Cartesian frame of the primitive cell below. A small v is a vacancy.", "notes": ["In the search this charge was never the lowest, at any Fermi level in the gap, so it would be seen only out of equilibrium, as after light or irradiation.", "A small a of Zr is rough, and wasn't used in finding the point group. The couplings were calculated with VASP's fine grid doubled. "], "structure_in_HSE06": {"in_words": "One Bi lies on a 7-fold site of Zr, with 7 O at 2.13 to 2.43 Å.", "atoms_as_element_x_y_z_spin": ["Bi 0.00 0.00 0.00 0.23", "O 1.79 1.10 0.32 0.11", "O 1.16 -1.61 -0.79 0.11", "O 0.75 -0.72 1.94 0.08", "O -0.78 1.52 -1.49 0.14", "O -1.66 -1.19 1.01 0.10", "O -1.21 1.60 1.24 0.06", "O -1.23 -1.14 -1.76 0.06"]}, "spin_on_all_atoms_by_element": {"HSE06": {"Bi": 0.23, "O": 0.75, "Zr": 0.02}, "DD-PBE0": {"Bi": 0.23, "O": 0.75, "Zr": 0.02}, "r²SCAN": {"Bi": 0.22, "O": 0.76, "Zr": 0.02}, "PBEsol": {"Bi": 0.2, "O": 0.76, "Zr": 0.04}}, "isotopes": {"²⁰⁹Bi": {"I": "9/2", "γ/2π_MHz/T": 6.962, "Q_barn": -0.516, "natural_abundance_percent": 100.0, "tests_on_radicals": {"with s-like spin": {"all_electron_a_in_HSE06_MHz": 4787, "VASP's_error_percent": {"HSE06": 11, "r²SCAN": 16, "PBEsol": 15}}, "with pure p spin": {"all_electron_a_in_HSE06_MHz": -1416, "VASP's_error_percent": {"HSE06": 11, "r²SCAN": 11, "PBEsol": 9}}, "VASP's_error_in_b_in_HSE06_percent": 3}}, "¹⁷O": {"I": "5/2", "γ/2π_MHz/T": -5.774, "Q_barn": -0.0256, "natural_abundance_percent": 0.038, "tests_on_radicals": {"with s-like spin": {"all_electron_a_in_HSE06_MHz": -275, "VASP's_error_percent": {"HSE06": 3, "r²SCAN": 15, "PBEsol": 6}}, "with pure p spin": {"all_electron_a_in_HSE06_MHz": -58.8, "VASP's_error_percent": {"HSE06": 5, "r²SCAN": 69, "PBEsol": 19}}, "VASP's_error_in_b_in_HSE06_percent": 2}}, "⁹¹Zr": {"I": "5/2", "γ/2π_MHz/T": -3.975, "Q_barn": -0.176, "natural_abundance_percent": 11.22, "tests_on_radicals": {"with pure d spin": {"all_electron_a_in_HSE06_MHz": 241, "VASP's_error_percent": {"HSE06": 16, "r²SCAN": 58}}, "with s-like spin": {"all_electron_a_in_HSE06_MHz": -255, "VASP's_error_percent": {"HSE06": -12, "r²SCAN": -9, "PBEsol": -10}}, "VASP's_error_in_b_in_HSE06_percent": 0}}}, "about_the_shells": "No symmetry was imposed on the runs. The approximate point group has those of the crystal's operations that keep the nearby atoms within 0.07 Å (0.2 Å in a flexible network, if its bonds match), and the main spins and their couplings within 15%, in HSE06 or on a mesh if one was run. Spins and tensors are averaged over it, since the supercell and its k-point often have less symmetry than the defect. Where they split like nuclei by more than that, the group found is too low. A shell is the nuclei of one element that lie about as far from the defect's middle and whose principal values match within about 5% of the largest, by symmetry or by chance. Its values are their mean, and its place, neighbours and axis are those of one of them. Only the defect's own atoms, those with the most spin and the most strongly coupled are given, and none that lies nearly as close to the defect's image in the next cell. The values are for one frozen structure, whose spin can be gathered on fewer atoms than ESR finds. A real centre that hops or tunnels between like distortions shows their average, and one on another of the host's sites may differ.", "approximate_point_group": "C1", "shells": [{"nucleus": "²⁰⁹Bi", "count": 1, "role": "the defect's own and the one with the most spin in HSE06", "place_Å": "0.00 0.00 0.00", "neighbours": "7 O at 2.13 to 2.43 Å", "spin_on_each_atom": {"HSE06": 0.234, "DD-PBE0": 0.229, "r²SCAN": 0.218, "PBEsol": 0.201}, "spin_in_its_sphere_in_HSE06": {"s": 0.262, "p": -0.015, "d": -0.002}, "isotropic_a_MHz": {"HSE06": 29547, "DD-PBE0": 28815, "r²SCAN": 28380, "PBEsol": 24529}, "axial_b_MHz": {"HSE06": 24.9, "DD-PBE0": 24.0, "r²SCAN": 22.9, "PBEsol": 19.4}, "principal_values_in_HSE06_MHz": [29596, 29535, 29509]}, {"nucleus": "¹⁷O", "count": 1, "place_Å": "-0.78 1.52 -1.49", "from_the_nearest_atom_with_the_most_spin_Å": 2.27, "neighbours": "3 Zr at 2.16 to 2.24 Å and 1 Bi at 2.27 Å", "spin_on_each_atom": {"HSE06": 0.138, "DD-PBE0": 0.137, "r²SCAN": 0.135, "PBEsol": 0.128}, "spin_in_its_sphere_in_HSE06": {"s": 0.008, "p": 0.118}, "isotropic_a_MHz": {"HSE06": -58.3, "DD-PBE0": -55.3, "r²SCAN": -58.7, "PBEsol": -41.5}, "core's_part_of_a_in_HSE06_MHz": 19.1, "axial_b_MHz": {"HSE06": -23.0, "DD-PBE0": -22.6, "r²SCAN": -22.1, "PBEsol": -19.9}, "principal_values_in_HSE06_MHz": [-104, -35.5, -35.3], "axis_of_b_in_HSE06": "0.42 -0.64 0.64", "quadrupole_coupling_eQVzz/h_MHz": {"HSE06": -2.54, "DD-PBE0": -2.5, "r²SCAN": -2.4, "PBEsol": -2.31}, "η_in_HSE06": 0.23}, {"nucleus": "¹⁷O", "count": 1, "place_Å": "1.16 -1.61 -0.79", "from_the_nearest_atom_with_the_most_spin_Å": 2.13, "neighbours": "2 Zr at 2.05 to 2.14 Å and 1 Bi at 2.13 Å", "spin_on_each_atom": {"HSE06": 0.108, "DD-PBE0": 0.107, "r²SCAN": 0.104, "PBEsol": 0.099}, "spin_in_its_sphere_in_HSE06": {"s": 0.006, "p": 0.094}, "isotropic_a_MHz": {"HSE06": -46.8, "DD-PBE0": -44.7, "r²SCAN": -47.2, "PBEsol": -34.9}, "core's_part_of_a_in_HSE06_MHz": 15.1, "axial_b_MHz": {"HSE06": -18.4, "DD-PBE0": -18.1, "r²SCAN": -17.4, "PBEsol": -15.6}, "principal_values_in_HSE06_MHz": [-83.5, -28.5, -28.3], "axis_of_b_in_HSE06": "-0.46 0.81 0.36", "quadrupole_coupling_eQVzz/h_MHz": {"HSE06": -4.19, "DD-PBE0": -4.12, "r²SCAN": -3.93, "PBEsol": -3.8}, "η_in_HSE06": 0.29}, {"nucleus": "¹⁷O", "count": 1, "place_Å": "1.79 1.10 0.32", "from_the_nearest_atom_with_the_most_spin_Å": 2.13, "neighbours": "2 Zr at 2.03 to 2.14 Å and 1 Bi at 2.13 Å", "spin_on_each_atom": {"HSE06": 0.112, "DD-PBE0": 0.112, "r²SCAN": 0.11, "PBEsol": 0.107}, "spin_in_its_sphere_in_HSE06": {"s": 0.006, "p": 0.1}, "isotropic_a_MHz": {"HSE06": -42.2, "DD-PBE0": -40.2, "r²SCAN": -43.6, "PBEsol": -31.2}, "core's_part_of_a_in_HSE06_MHz": 16.2, "axial_b_MHz": {"HSE06": -19.5, "DD-PBE0": -19.3, "r²SCAN": -18.9, "PBEsol": -17.3}, "principal_values_in_HSE06_MHz": [-81.2, -22.8, -22.5], "axis_of_b_in_HSE06": "0.89 0.31 0.32", "quadrupole_coupling_eQVzz/h_MHz": {"HSE06": -3.5, "DD-PBE0": -3.43, "r²SCAN": -3.24, "PBEsol": -3.12}, "η_in_HSE06": 0.34}, {"nucleus": "¹⁷O", "count": 1, "place_Å": "-1.66 -1.19 1.01", "from_the_nearest_atom_with_the_most_spin_Å": 2.28, "neighbours": "3 Zr at 2.16 to 2.27 Å and 1 Bi at 2.28 Å", "spin_on_each_atom": {"HSE06": 0.099, "DD-PBE0": 0.098, "r²SCAN": 0.095, "PBEsol": 0.091}, "spin_in_its_sphere_in_HSE06": {"s": 0.004, "p": 0.082}, "isotropic_a_MHz": {"HSE06": -26.8, "DD-PBE0": -25.0, "r²SCAN": -28.4, "PBEsol": -17.3}, "core's_part_of_a_in_HSE06_MHz": 13.5, "axial_b_MHz": {"HSE06": -16.2, "DD-PBE0": -15.9, "r²SCAN": -15.3, "PBEsol": -13.8}, "principal_values_in_HSE06_MHz": [-59.1, -10.6, -10.6], "axis_of_b_in_HSE06": "-0.58 -0.58 0.58", "quadrupole_coupling_eQVzz/h_MHz": {"HSE06": -2.09, "DD-PBE0": -2.07, "r²SCAN": -2.08, "PBEsol": -1.94}, "η_in_HSE06": 0.24}, {"nucleus": "¹⁷O", "count": 1, "place_Å": "-1.21 1.60 1.24", "from_the_nearest_atom_with_the_most_spin_Å": 2.35, "neighbours": "3 Zr at 2.13 to 2.26 Å and 1 Bi at 2.35 Å", "spin_on_each_atom": {"HSE06": 0.062, "DD-PBE0": 0.062, "r²SCAN": 0.061, "PBEsol": 0.06}, "spin_in_its_sphere_in_HSE06": {"s": 0.004, "p": 0.049}, "isotropic_a_MHz": {"HSE06": -27.4, "DD-PBE0": -26.2, "r²SCAN": -27.8, "PBEsol": -20.1}, "core's_part_of_a_in_HSE06_MHz": 7.83, "axial_b_MHz": {"HSE06": -9.82, "DD-PBE0": -9.74, "r²SCAN": -9.58, "PBEsol": -8.82}, "principal_values_in_HSE06_MHz": [-47.0, -17.6, -17.5], "axis_of_b_in_HSE06": "-0.55 0.69 0.47", "quadrupole_coupling_eQVzz/h_MHz": {"HSE06": -2.05, "DD-PBE0": -2.04, "r²SCAN": -2.05, "PBEsol": -2.03}, "η_in_HSE06": 0.2}, {"nucleus": "¹⁷O", "count": 1, "place_Å": "0.75 -0.72 1.94", "from_the_nearest_atom_with_the_most_spin_Å": 2.2, "neighbours": "2 Zr at 2.07 to 2.09 Å and 1 Bi at 2.20 Å", "spin_on_each_atom": {"HSE06": 0.077, "DD-PBE0": 0.077, "r²SCAN": 0.077, "PBEsol": 0.076}, "spin_in_its_sphere_in_HSE06": {"s": 0.002, "p": 0.066}, "isotropic_a_MHz": {"HSE06": -14.5, "DD-PBE0": -13.6, "r²SCAN": -16.9, "PBEsol": -9.77}, "core's_part_of_a_in_HSE06_MHz": 11.0, "axial_b_MHz": {"HSE06": -13.1, "DD-PBE0": -13.1, "r²SCAN": -12.8, "PBEsol": -11.9}, "principal_values_in_HSE06_MHz": [-40.7, -1.44, -1.25], "axis_of_b_in_HSE06": "0.41 -0.31 0.86", "quadrupole_coupling_eQVzz/h_MHz": {"HSE06": -2.37, "DD-PBE0": -2.34, "r²SCAN": -2.23, "PBEsol": -2.19}, "η_in_HSE06": 0.73}, {"nucleus": "⁹¹Zr", "count": 1, "place_Å": "2.89 -2.66 -0.46", "from_the_nearest_atom_with_the_most_spin_Å": 3.95, "neighbours": "7 O at 2.05 to 2.28 Å", "spin_on_each_atom": {"HSE06": 0.006, "DD-PBE0": 0.007, "r²SCAN": 0.007, "PBEsol": 0.008}, "spin_in_its_sphere_in_HSE06": {"s": 0.001, "p": 0.001, "d": 0.005}, "isotropic_a_MHz": {"HSE06": -4.19, "DD-PBE0": -4.13, "r²SCAN": -3.42, "PBEsol": -2.87}, "axial_b_MHz": {"HSE06": -1.34, "DD-PBE0": -1.33, "r²SCAN": -1.26, "PBEsol": -1.25}, "principal_values_in_HSE06_MHz": [-6.87, -3.04, -2.66], "axis_of_b_in_HSE06": "0.86 -0.44 0.27", "quadrupole_coupling_eQVzz/h_MHz": {"HSE06": -23.5, "DD-PBE0": -23.5, "r²SCAN": -23.3, "PBEsol": -23.1}, "η_in_HSE06": 0.4}], "agreement_between_methods": {"about": "Each is against HSE06. The overlap is 1 − Σ|s − s′|/Σ(|s| + |s′|) over all atoms, and is 1 where their spins are the same. The counts and the mean are over the shells above that have a principal value of 5 MHz or more in HSE06, and the mean is of the changes' sizes, in the principal value whose axis lies nearest to that of HSE06's largest. DD-PBE0 has nearly HSE06's share of exact exchange in this host, so their agreement is little test.", "DD-PBE0": {"overlap_of_the_atoms'_spins": 0.99, "shells_with_the_same_sign_of_a": "8 of 8", "same_strongest_shell": true, "mean_change_in_the_largest_principal_value_percent": 3}, "r²SCAN": {"overlap_of_the_atoms'_spins": 0.97, "shells_with_the_same_sign_of_a": "8 of 8", "same_strongest_shell": true, "mean_change_in_the_largest_principal_value_percent": 3}, "PBEsol": {"overlap_of_the_atoms'_spins": 0.93, "shells_with_the_same_sign_of_a": "8 of 8", "same_strongest_shell": true, "mean_change_in_the_largest_principal_value_percent": 20}}, "host_crystal": {"space_group": "P2_1/c", "primitive_cell_Å": ["5.1534 0.0000 -0.0098", "0.0000 5.2249 0.0000", "-0.8617 0.0000 5.2606"], "supercell_matrix": [[-1, -2, -1], [1, -2, 1], [-2, 1, 1]], "nearest_image_Å": 12.5}, "run_times": ["a rough start in PBEsol or PBEsol+U, an HSE06 relaxation, and the couplings in HSE06 and then in the three other methods, in VASP (144 atoms): 6,539 s on 16 vCPUs (Intel Xeon)."]}